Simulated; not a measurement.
{"title": "H₂O breaking the Si–O back bond of (*O)₂SiF₂, on amorphous SiO₂ with 4.1 OH per nm² (after 1 HF), at site 3", "sort": "cleavage of a back bond", "process": "chemical etching, by neutral molecules or atoms in a vacuum, with no ions, light or solvent", "equation": "(*O)₂SiF₂ + H₂O(g) → (*O)SiF₂(OH) + *OH", "notation": "A star marks an atom that is bound to the rest of the solid, a dot a dangling bond, and (g) one molecule or atom in the gas.", "surface": "amorphous SiO₂ with 4.1 OH per nm². On the reacting Si atom, F took the place of OH. The surface had already been through (*O)₃SiF + HF(g) → (*O)₂SiF₂ + *OH. Each earlier step gave the lowest such product that a search found, whatever its barrier. The values are those of this slab's site 3 alone, and a glass's other sites can differ widely, even with the same formula.", "molecules": ["H₂O, water"], "series": [{"series": "A molecule breaks one of a surface atom's bonds (the proton's relay: none; the surface: amorphous SiO₂ with 4.1 OH per nm²; the site: 3; the bond: to *O (a back bond); the atom's end groups: F₂; the atom's bonds to the solid: 2; the earlier steps: 1 × HF)", "what_changes": "the etchant", "here": "H₂O"}, {"series": "A molecule breaks one of a surface atom's bonds (the etchant: H₂O; the proton's relay: none; the atom's end groups: F₂; the atom's bonds to the solid: 2; the earlier steps: 1 × HF; the kind of bond: one to the solid)", "what_changes": "the surface and its site, and where an atom has unlike bonds the one that breaks", "here": "amorphous SiO₂ with 4.1 OH per nm²; site 3; (*O)₂SiF₂; bond to *O (a back bond)"}, {"series": "A molecule breaks one of a surface atom's bonds (the etchant: H₂O; the proton's relay: none; the surface: amorphous SiO₂ with 4.1 OH per nm²; the site: 3; the atom's end groups at first: F; the kind of bond: one to the solid; the earlier steps' gas: HF)", "what_changes": "the number of earlier steps on that atom", "here": "1, (*O)₂SiF₂, bond to *O (a back bond)"}], "method": {"slab": "The slab was cut from a glass that the learned potential PET-MAD-S 1.6 quenched from the melt, and that r²SCAN+rVV10 relaxed to zero stress. Its lower part is held, and the cut bonds there are capped with H or OH. That potential chose which silanols to condense, and annealed the top, and r²SCAN+rVV10 then chose among several forms. For this record DFT relaxed all but the 34 held atoms of the slab's 102 (Si₂₉H₁₂O₅₉F₂), in a periodic cell of 12.05 by 12.04 Å at 91° (1.45 nm²) that is 27.5 Å high.", "dft": "Plane-wave PAW DFT, with a cutoff of 570 eV (around which the plane waves fade out), the Γ point alone, Gaussian smearing of 0.01 eV and a dipole correction. Each gas is one molecule in a box, at the same cutoff. Structures were converged on r²SCAN+rVV10's own forces, to 0.03 eV/Å unless a doubt says otherwise, by our optimiser, in which a learned potential only chooses the next point. Each energy is then a single point with a search for lower electronic states, magnetic ones included. The values in HSE06-D3(BJ), rev-vdW-DF2, RPBE and ωB97M-V are such single points on r²SCAN+rVV10's structures, and not those methods' own minima or saddles. RPBE has no dispersion term, so can put a state that dispersion binds, as it does a large adsorbed molecule, far too high.", "search": "Paths were searched with the potential PET-MAD (PET-MAD-S 1.6, learned from r²SCAN without spin), with D3(BJ) added. From 2 choices of reacting atoms it relaxed 179 poses with the bonds half made, tried to climb from 26 of them to saddles, and drove the bonds from 16 other starts, and found 42 paths, repeats included. 6 of the lowest paths were then tried in DFT. The record gives one that runs downhill from the gas if there is one, and otherwise the lowest, preferring those without side reactions. Each saddle has a negative curvature in DFT, and was followed down on both sides. A lower path, or another reaction altogether, may exist. Any barrier between the gas and the path's start wasn't searched for in DFT. Beside those counts, a second search from 40 new starts, with another learned potential, offered DFT two further paths. The path that is given came from it. The lowest product was also sought by a second search, from new starts.", "clusters": "A value “on a cluster” is the slab's in ωB97M-V, plus the named method's less ωB97M-V's on H6F2O3Si2, which is cut from each structure around the reacting atoms, with H on its 4 cut bonds. A gas is its own cluster. Those runs are the DFT code's, all-electron and scalar-relativistic, with the functionals in x2c-TZVPPall with added diffuse functions, and with no counterpoise correction. CCSD(T) is on restricted Hartree–Fock orbitals, with a frozen core and frozen natural orbitals, in x2c-TZVPPall, and MP2 adds the step to x2c-QZVPPall with diffuse functions, without extrapolating. Whatever the cluster leaves out, such as most of a molecule's binding by dispersion, stays the hybrid's. As a test of the cut, the change from r²SCAN+rVV10 to ωB97M-V in the barrier differs by 0.07 eV between cluster and slab, or 4% of that value. The lowest product has a cluster of its own, around its reacting atoms and any other changed bonds, which is cut from the surface before the step too. No test of that cut is given.", "zero_point_terms": "They are harmonic, from the vibrations of 9 atoms at and around the reacting bonds, with all the others held.", "warnings": "The optimiser's points go through the program's interface for dynamics, which can warn of a trajectory's energy whenever the search jumps to an unrelated structure. A real change of electronic state at a given structure shows against its single point, and is then listed as a doubt."}, "known_errors": ["Where 17 saddles from the same search were set against experiments, mostly for small molecules on silicon and metals, r²SCAN+rVV10's energy from the gas was off by 0.38 eV on average (70% of their mean size), and too low in 16. Against seven measured activation energies of eliminations from silanes, halodisilanes and germanes in the gas, r²SCAN+rVV10 with zero-point terms was off by 0.18 eV on average (8%), and missed our mark on the changes between like reactions (0.28 eV off, or about 100% of their mean size). On those molecules ωB97M-V (7%) and CCSD(T) (5%) met our marks. The highest step of one atom's removal didn't predict the measured activation energies of eight whole etches of Si and SiO₂, and missed our mark. Three of those, all by halogens or their atoms, had a stage for which no path to a stable product was found, and the other five were off by 0.8 eV on average (about 80%).", "In a random 44 steps with a whole barrier, a harder search from another seed moved that by a mean 0.04 eV (3%), and lowered no highest saddle by over 0.05 eV, but in two it found only a barrier 0.3 or 0.5 eV (5 or 48%) higher. Of eight with a partial or stray path, it lowered one by 1.05 eV (75% of those barriers' mean). Of 11 with no barrier, it gave a saddle in one. ", "Energies are electronic ones, extrapolated to no smearing, with no zero-point, thermal or entropy terms and no spin–orbit coupling. They hold for this slab and coverage, and the slab's size wasn't varied for this case.", "A surface that earlier steps prepared may not be in its lowest form. "], "doubts": ["This is one patch of 1.5 nm² of one glass, whose sites differ from each other and from other patches'. It has strained small rings, and hollows about 5 Å deep.", "Some of these results are doubtful; see the notes after them."], "reacting_bonds": {"mechanism_searched": "The reacting Si atom gains OH, and the O atom from which it parts gains H.", "site_and_mechanism": "directly", "bonds_to_form": ["Si79–O103", "O80–H104"], "bonds_to_break": ["O103–H104", "Si79–O80"]}, "outcome": "One saddle was found on the path.", "values": [{"quantity": "barrier", "definition": "The energy of the saddle less that of the adsorbed complex. The path itself starts 0.51 eV above the latter, and no barrier between those two was calculated.", "eV": {"r²SCAN+rVV10": 1.59, "CCSD(T) on a cluster": 1.76, "HSE06-D3(BJ)": 1.66, "rev-vdW-DF2": 1.55, "RPBE": 1.71, "ωB97M-V": 1.65}, "agreement": "The slab's 4 methods with dispersion span 0.11 eV, or 7% of r²SCAN+rVV10's value.", "zero_point_term_to_add_eV": {"r²SCAN+rVV10": -0.11}}, {"quantity": "saddle's energy from the gas", "definition": "The energy of the saddle less that of the reactants apart. It's negative where the saddle lies below the gas's level.", "eV": {"r²SCAN+rVV10": 0.79, "CCSD(T) on a cluster": 1.04, "HSE06-D3(BJ)": 0.91, "rev-vdW-DF2": 0.8, "RPBE": 1.3, "ωB97M-V": 0.92}, "agreement": "The slab's 4 methods with dispersion agree on the sign, and span 0.13 eV, or 16% of r²SCAN+rVV10's value. RPBE, without dispersion, has the same sign as r²SCAN+rVV10.", "zero_point_term_to_add_eV": {"r²SCAN+rVV10": 0.0}}, {"quantity": "reverse barrier", "definition": "The energy of the saddle less that of the path's end.", "eV": {"r²SCAN+rVV10": 1.2, "CCSD(T) on a cluster": 1.36, "HSE06-D3(BJ)": 1.28, "rev-vdW-DF2": 1.16, "RPBE": 1.43, "ωB97M-V": 1.28}, "agreement": "The slab's 4 methods with dispersion span 0.12 eV, or 10% of r²SCAN+rVV10's value.", "zero_point_term_to_add_eV": {"r²SCAN+rVV10": -0.09}}, {"quantity": "adsorption energy", "definition": "The energy of the adsorbed complex less that of the reactants apart. It's negative where the gas binds, before it reacts. Only places near the reacting sites were searched.", "eV": {"r²SCAN+rVV10": -0.8, "CCSD(T) on a cluster": -0.73, "HSE06-D3(BJ)": -0.76, "rev-vdW-DF2": -0.75, "RPBE": -0.4, "ωB97M-V": -0.73}, "agreement": "The slab's 4 methods with dispersion agree on the sign, and span 0.07 eV, or 9% of r²SCAN+rVV10's value. RPBE, without dispersion, has the same sign as r²SCAN+rVV10.", "zero_point_term_to_add_eV": {"r²SCAN+rVV10": 0.11}}, {"quantity": "reaction energy", "definition": "The energy of the path's end less that of the reactants apart. It's negative where the step releases energy. The product is the minimum in which this path ends, and may not be the lowest.", "eV": {"r²SCAN+rVV10": -0.41, "CCSD(T) on a cluster": -0.32, "HSE06-D3(BJ)": -0.37, "rev-vdW-DF2": -0.36, "RPBE": -0.13, "ωB97M-V": -0.36}, "agreement": "The slab's 4 methods with dispersion agree on the sign, and span 0.05 eV, or 12% of r²SCAN+rVV10's value. RPBE, without dispersion, has the same sign as r²SCAN+rVV10.", "zero_point_term_to_add_eV": {"r²SCAN+rVV10": 0.08}}, {"quantity": "reaction energy to the lowest product found", "definition": "The same equation's energy, to the lowest product of a separate search over sites and conformers, which a learned potential proposed and DFT relaxed. No path to that product was calculated. This case's series take this value. Its route or site: directly. In it O70 is bonded to H104 and Si72; Si79 is bonded to F100, O103, F101 and O80; O103 is bonded to H105 and Si79; H104 is bonded to O70.", "eV": {"r²SCAN+rVV10": -0.57, "CCSD(T) on a cluster": -0.48, "HSE06-D3(BJ)": -0.58, "rev-vdW-DF2": -0.58, "RPBE": -0.48, "ωB97M-V": -0.51}, "agreement": "The slab's 4 methods with dispersion agree on the sign, and span 0.07 eV, or 12% of r²SCAN+rVV10's value. RPBE, without dispersion, has the same sign as r²SCAN+rVV10."}], "rate_constants": {"about": "log₁₀ of rates in s⁻¹ over one saddle at one site, by harmonic transition-state theory. Each takes its method's energies, and r²SCAN+rVV10's quantum vibrations of the atoms that the zero-point terms cover, with those under 50 cm⁻¹ raised to that. The spread is that of the methods with dispersion. It isn't the whole error, since tunnelling, other paths, anharmonic motion and the other atoms' entropy are left out. None is given where a barrier is too low for the theory, or from a molecule that the method binds by under 3kT. They haven't been checked against measurements, and aren't rates of growth or etching.", "tables": [{"of": "From the gas over the saddle. It's for a free site and an ideal gas at 1 Torr, and holds while adsorbed molecules mostly desorb again. None is given where they would mostly fill the site.", "rates": [{"celsius": 250, "log10_per_second": {"r²SCAN+rVV10": -5.5, "CCSD(T) on a cluster": -7.9, "HSE06-D3(BJ)": -6.6, "rev-vdW-DF2": -5.6, "RPBE": -10.4, "ωB97M-V": -6.8}, "spread_in_decades": 2.4}, {"celsius": 600, "log10_per_second": {"r²SCAN+rVV10": -2.4, "CCSD(T) on a cluster": -3.9, "HSE06-D3(BJ)": -3.1, "rev-vdW-DF2": -2.5, "RPBE": -5.4, "ωB97M-V": -3.2}, "spread_in_decades": 1.5}]}, {"of": "From the adsorbed complex over the saddle. The molecule can desorb instead, so this doesn't rank gases by how readily they react.", "rates": [{"celsius": 25, "log10_per_second": {"r²SCAN+rVV10": -12.5, "CCSD(T) on a cluster": -15.4, "HSE06-D3(BJ)": -13.7, "rev-vdW-DF2": -11.8, "RPBE": -14.4, "ωB97M-V": -13.5}, "spread_in_decades": 3.6}, {"celsius": 250, "log10_per_second": {"r²SCAN+rVV10": -1.8, "CCSD(T) on a cluster": -3.5, "HSE06-D3(BJ)": -2.5, "rev-vdW-DF2": -1.4, "RPBE": -2.9, "ωB97M-V": -2.4}, "spread_in_decades": 2.1}, {"celsius": 600, "log10_per_second": {"r²SCAN+rVV10": 3.9, "CCSD(T) on a cluster": 2.9, "HSE06-D3(BJ)": 3.5, "rev-vdW-DF2": 4.2, "RPBE": 3.3, "ωB97M-V": 3.6}, "spread_in_decades": 1.3}]}, {"of": "Backwards from the path's end over the saddle.", "rates": [{"celsius": 25, "log10_per_second": {"r²SCAN+rVV10": -6.6, "CCSD(T) on a cluster": -9.3, "HSE06-D3(BJ)": -7.9, "rev-vdW-DF2": -6.0, "RPBE": -10.6, "ωB97M-V": -8.0}, "spread_in_decades": 3.3}, {"celsius": 250, "log10_per_second": {"r²SCAN+rVV10": 1.4, "CCSD(T) on a cluster": -0.1, "HSE06-D3(BJ)": 0.7, "rev-vdW-DF2": 1.8, "RPBE": -0.8, "ωB97M-V": 0.6}, "spread_in_decades": 1.9}, {"celsius": 600, "log10_per_second": {"r²SCAN+rVV10": 5.7, "CCSD(T) on a cluster": 4.7, "HSE06-D3(BJ)": 5.2, "rev-vdW-DF2": 5.9, "RPBE": 4.3, "ωB97M-V": 5.2}, "spread_in_decades": 1.2}]}]}, "states": {"about": "All of these are r²SCAN+rVV10's, unless a key names another method. An atom's number is its place in the cell, and a bonded neighbour is any atom within about 1.3 times the sum of the covalent radii, which at a saddle can be a mere contact. Energies count from the surface before the step, with any arriving gas far away. An imaginary wavenumber is from DFT's curvature along a direction that the optimiser's model gave, so its size is a lower limit. Stiff vibrations are the harmonic ones above 1300 cm⁻¹, of the atoms around the reacting bonds alone. A slab's gap and edges are those of the whole thin slab at its k-points, surface states and underside included, so they aren't the material's own. Where a molecule has no bound empty level, its LUMO is a state of its box. The dipole is the whole cell's, and is positive where its positive end is on top.", "in_order": [{"state": "the surface before the step", "is": "a minimum", "lengths_Å": {"Si79–O80": 1.61}, "bonded_neighbours_Å": {"Si79": "F101 1.57, F100 1.57, O80 1.61, O70 1.61", "O80": "Si79 1.61, Si75 1.62"}, "bader_charges_e": {"Si79": 3.38, "O80": -1.67}, "gap_eV": {"r²SCAN+rVV10": 6.26, "HSE06-D3(BJ)": 7.39}, "band_edges_from_the_vacuum_eV": {"r²SCAN+rVV10": {"highest_filled": -8.37, "lowest_empty": -2.11}, "HSE06-D3(BJ)": {"highest_filled": -9.3, "lowest_empty": -1.92}}, "dipole_e_Å": -0.67, "angles_deg": {"Si79–O80–Si75": 134}}, {"state": "the arriving gas", "is": "a molecule of H₂O", "lengths_Å": {"O103–H104": 0.96}, "stiff_vibrations_per_cm": [1643, 3811, 3912], "bonded_neighbours_Å": {"O103": "H104 0.96, H105 0.96", "H104": "O103 0.96"}, "bader_charges_e": {"O103": -1.14, "H104": 0.57}, "homo_lumo_gap_eV": {"r²SCAN+rVV10": 7.22, "HSE06-D3(BJ)": 7.97}}, {"state": "the adsorbed complex", "is": "a minimum off the path, the lowest that was found with the gas whole, which may lie at another site", "energy_eV": -0.8, "lengths_Å": {"O103–H104": 0.96, "H105–O96": 1.78, "O103–H99": 1.84}, "stiff_vibrations_per_cm": [1653, 3448, 3841], "bonded_neighbours_Å": {"O96": "H97 0.97, Si72 1.64", "H99": "O98 0.98", "O103": "H104 0.96, H105 0.98", "H104": "O103 0.96", "H105": "O103 0.98"}, "bader_charges_e": {"O96": -1.46, "H99": 0.65, "O103": -1.21, "H104": 0.6, "H105": 0.64, "sum over the atoms from the gas": 0.02}, "gap_eV": {"r²SCAN+rVV10": 6.32, "HSE06-D3(BJ)": 7.45}, "dipole_e_Å": -0.56}, {"state": "the path's start", "is": "a minimum", "energy_eV": -0.29, "lengths_Å": {"Si79–O103": 2.94, "O80–H104": 3.0, "O103–H104": 0.96, "Si79–O80": 1.61}}, {"state": "the saddle", "is": "a saddle", "energy_eV": 0.79, "lengths_Å": {"Si79–O103": 1.74, "O80–H104": 1.27, "O103–H104": 1.17, "Si79–O80": 1.91}, "angles_deg": {"H104–O103–Si79": 85, "O80–Si79–O103": 73, "O103–H104–O80": 126, "Si79–O80–H104": 75}, "imaginary_wavenumber_per_cm": 1048, "stiff_vibrations_per_cm": [2020, 3751], "bonded_neighbours_Å": {"Si79": "F101 1.58, F100 1.64, O70 1.64, O103 1.74, O80 1.91", "O80": "Si75 1.62, Si79 1.91", "O103": "H105 0.97, H104 1.17, Si79 1.74", "H104": "O103 1.17"}, "bader_charges_e": {"Si79": 3.37, "O80": -1.57, "O103": -1.37, "H104": 0.65, "sum over the atoms from the gas": -0.06}, "gap_eV": {"r²SCAN+rVV10": 6.19, "HSE06-D3(BJ)": 7.34}, "dipole_e_Å": -0.74}, {"state": "the path's end", "is": "a minimum", "energy_eV": -0.41, "lengths_Å": {"Si79–O103": 1.6, "O80–H104": 0.96, "O103–H104": 2.67, "Si79–O80": 3.36}, "stiff_vibrations_per_cm": [3638, 3853], "bonded_neighbours_Å": {"Si79": "F101 1.57, F100 1.59, O103 1.60, O70 1.62", "O80": "H104 0.96, Si75 1.61", "O103": "H105 0.97, Si79 1.60", "H104": "O80 0.96"}, "bader_charges_e": {"Si79": 3.36, "O80": -1.44, "O103": -1.47, "H104": 0.62, "sum over the atoms from the gas": -0.2}, "gap_eV": {"r²SCAN+rVV10": 6.18, "HSE06-D3(BJ)": 7.33}, "dipole_e_Å": -0.73}]}, "structures": {"about": "Positions in Å of the reacting groups and the atoms that hold them, with the vacuum along +z. The minima and saddles are r²SCAN+rVV10's. The slab is periodic in its plane, so two bonded atoms may be printed a cell apart.", "the path's start": "O70 9.77 6.97 15.03; Si75 12.91 8.50 14.50; Si79 10.92 7.12 16.16; O80 12.04 8.24 15.84; F100 10.33 7.32 17.59; F101 11.67 5.72 16.21; O103 9.53 9.70 16.34; H104 10.12 10.46 16.41; H105 8.67 10.08 16.11", "the saddle": "O70 9.79 7.14 14.92; Si75 12.85 8.49 14.49; Si79 10.23 7.76 16.37; O80 11.88 8.52 15.78; F100 8.78 7.56 17.13; F101 11.04 6.82 17.34; O103 10.10 9.48 16.58; H104 11.14 9.51 16.05; H105 9.30 9.97 16.36", "the path's end": "O70 9.02 7.30 15.05; Si75 12.94 8.48 14.60; Si79 8.96 8.08 16.47; O80 12.29 8.24 16.05; F100 7.47 7.88 17.00; F101 9.89 7.38 17.52; O103 9.37 9.62 16.38; H104 11.96 9.00 16.54; H105 8.72 10.19 15.95"}, "notes_on_the_results": {"doubts": ["The path's start lies 0.51 eV above the adsorbed complex. No path up to it was converged, so a higher saddle may lie there."]}, "run_times": ["r²SCAN+rVV10 relaxation, with the learned potential PET-MAD choosing the steps, 14 runs (100 to 105 atoms): 52 to 401 s each on 16 vCPUs (AMD EPYC, AMD EPYC 9755, Intel Xeon, Intel Xeon 6975P-C, Intel Xeon Platinum 8488C).", "r²SCAN+rVV10 single point, with a search for lower electronic states, 17 runs (100 to 105 atoms): 35 to 250 s each on 16 vCPUs (AMD EPYC, Intel Xeon).", "search for the lowest product with the learned potential PET-MAD and D3(BJ), 2 runs (102 to 105 atoms): 661 to 886 s each on 16 vCPUs (AMD EPYC).", "r²SCAN+rVV10 relaxation of a molecule in the DFT code, with the learned potential PET-MAD choosing the steps, 2 runs (2 to 3 atoms): 11 to 12 s each on 8 vCPUs (AMD EPYC).", "r²SCAN+rVV10 single point of a molecule in the DFT code, with a search for lower electronic states, 2 runs (2 to 3 atoms): 12 to 17 s each on 8 vCPUs (AMD EPYC).", "relaxations with the learned potential PET-MAD and D3(BJ) (102 atoms): 401 s on 8 vCPUs (AMD EPYC).", "search for the step's paths with the learned potential PET-MAD and D3(BJ) (105 atoms): 3,971 s on 16 vCPUs (AMD EPYC).", "starts for a second search with the learned potential PET-MAD and D3(BJ) (105 atoms): 383 s on 8 vCPUs (Intel Xeon).", "searches for saddles and their ends with a learned potential, and not DFT (105 atoms): 74 s on one shared H100.", "single points on a second search's paths with the learned potential PET-MAD and D3(BJ) (105 atoms): 255 s on 4 vCPUs (AMD EPYC).", "r²SCAN+rVV10 search for saddles and their ends in the DFT code, with the learned potential PET-MAD choosing the steps (105 atoms): 963 s on 16 vCPUs (AMD EPYC).", "first guesses at the step's saddles with the learned potential PET-MAD and D3(BJ) (105 atoms): 486 s on 16 vCPUs (AMD EPYC).", "relaxations with a learned potential, and not DFT (105 atoms): 49 s on one shared H100.", "checks of the proposed structures with the learned potential PET-MAD and D3(BJ) (105 atoms): 16 s on 8 vCPUs (AMD EPYC).", "rev-vdW-DF2 single point, with a search for lower electronic states, 2 runs (102 to 105 atoms): 60 to 72 s each on 16 vCPUs (AMD EPYC, Intel Xeon).", "RPBE single point, with a search for lower electronic states, 2 runs (102 to 105 atoms): 20 to 30 s each on 16 vCPUs (AMD EPYC).", "HSE06-D3(BJ) single point, with a search for lower electronic states, 2 runs (102 to 105 atoms): 198 to 224 s each on 16 vCPUs (AMD EPYC).", "ωB97M-V single point, with a search for lower electronic states, 2 runs (102 to 105 atoms): 347 to 430 s each on 16 vCPUs (AMD EPYC).", "rev-vdW-DF2 single point of a molecule in the DFT code, with a search for lower electronic states (3 atoms): 13 s on 8 vCPUs (AMD EPYC).", "RPBE single point of a molecule in the DFT code, with a search for lower electronic states (3 atoms): 6 s on 8 vCPUs (AMD EPYC).", "HSE06-D3(BJ) single point of a molecule in the DFT code, with a search for lower electronic states (3 atoms): 12 s on 8 vCPUs (AMD EPYC).", "ωB97M-V single point of a molecule in the DFT code, with a search for lower electronic states (3 atoms): 32 s on 8 vCPUs (AMD EPYC).", "rev-vdW-DF2 single points on 3 structures in the DFT code, with a search for lower electronic states (105 atoms): 146 s on 16 vCPUs (Intel Xeon).", "RPBE single points on 3 structures in the DFT code, with a search for lower electronic states (105 atoms): 76 s on 16 vCPUs (AMD EPYC).", "HSE06-D3(BJ) single points on 3 structures in the DFT code, with a search for lower electronic states (105 atoms): 1,586 s on 16 vCPUs (Intel Xeon).", "ωB97M-V single points on 3 structures in the DFT code, with a search for lower electronic states (105 atoms): 1,609 s on 16 vCPUs (AMD EPYC).", "r²SCAN+rVV10 force constants by finite differences in the DFT code, 4 runs (102 to 105 atoms): 247 to 507 s each on 16 vCPUs (AMD EPYC).", "r²SCAN+rVV10 force constants by finite differences in the DFT code (3 atoms): 34 s on 8 vCPUs (AMD EPYC).", "single points of a molecule or a capped cluster in HSE06-D3(BJ), ωB97M-V, r²SCAN+rVV10, in a triple-zeta basis, in the DFT code, 7 runs (3 to 13 atoms): 4 to 10 s each on 8 vCPUs (AMD EPYC, Intel Xeon).", "CCSD(T) of a molecule or a capped cluster in a triple-zeta basis, with MP2 in a quadruple-zeta one, in the DFT code, 6 runs (10 to 13 atoms): 15 to 76 s each on 16 vCPUs (AMD EPYC, Intel Xeon).", "CCSD(T) of a molecule or a capped cluster in a triple-zeta basis, with MP2 in a quadruple-zeta one, in the DFT code (3 atoms): 4 s on 8 vCPUs (AMD EPYC)."]}